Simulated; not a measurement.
{"formula": "SrScBi", "space_group": "I4/mmm", "property": "relaxed structure and formation energy", "method": {"name": "r²SCAN+rVV10", "program": "dft"}, "notes": ["A learned potential took the relaxation's first steps, and DFT finished it. No distortion of lower symmetry was looked for, except any that an order of spins or orbitals brings, so the crystal may be unstable against one.", "The values with spin–orbit coupling rest on a further run, with no atom moved and the spins started along c. All the others leave it out. In our tests on four compounds of Pb, formation energies lay 0.12 eV per atom below measured enthalpies on average without the coupling, and 0.03 below with it.", "The hull is built from a list of measured and predicted phases of these elements, in the same method. Most of those were relaxed by a learned potential and then loosely by DFT, which in a few left the potential's cell as it was.", "In our tests the cohesive energies of 22 transition metals missed by 0.4 eV per atom on average, and a compound carries its elements' errors in proportion.", "Without spin–orbit coupling, which lowers free atoms of Tl, Pb, Bi and Po, the cohesive energy is too high.", "The states at the Fermi level are averaged over about 0.1 eV.", "Our list of phases has no other structure of this formula, so none was compared.", "r²SCAN+rVV10 can give a metal moments that are too large, or that the real one lacks, and can choose the wrong order."], "caution": "Some of these results are doubtful; see the notes after them.", "values": {"formation_energy_eV_per_atom": -0.831, "energy_above_hull_meV_per_atom": 25, "cohesive_energy_eV_per_atom": 3.73, "band_gap_eV": 0.0, "states_at_fermi_level_per_eV_per_atom": 0.66, "unenhanced_sommerfeld_coefficient_mJ_per_K2_per_mol_of_atoms": 1.55, "density_g_per_cm3": 6.02, "volume_Å3_per_atom": 31.41, "magnetic_order": "ferromagnetic", "kind_of_order_is_decided_in_this_method": false, "net_moment_μB_per_formula_unit": 0.83, "formation_energy_with_spin_orbit_eV_per_atom": -0.806, "band_gap_with_spin_orbit_eV": 0.0, "states_at_fermi_level_with_spin_orbit_per_eV_per_atom": 0.66, "dimensions_of_bonding": 3, "is_polar": false, "nearest_neighbours_Å": {"Sc–Bi": 3.16, "Sr–Bi": 3.41}, "neighbours": {"Sr": "5 Bi (4 at 3.41 and 1 at 3.51 Å), 4 Sc at 3.74 Å and 4 Sr at 4.29 Å", "Sc": "4 Bi at 3.16 Å, 4 Sc at 3.32 Å and 4 Sr at 3.74 Å", "Bi": "4 Sc at 3.16 Å and 5 Sr (4 at 3.41 and 1 at 3.51 Å)"}, "lowest_mixture_of_other_formulas": [{"formula": "Sr5Bi3", "space_group": "P6_3/mcm", "share_of_atoms": 0.533, "formation_energy_eV_per_atom": -1.096, "structure_is_from": "the Materials Project"}, {"formula": "Sc2Bi", "space_group": "P4/nmm", "share_of_atoms": 0.4, "formation_energy_eV_per_atom": -0.681, "structure_is_by_analogy": true}, {"formula": "Sc", "share_of_atoms": 0.067}], "energy_above_that_mixture_meV_per_atom": 25}, "structure": {"cell": {"a": 4.697, "c": 17.089}, "sites": [["Sr", "4e", 0, 0, 0.1706], ["Sc", "4c", 0, 0.5, 0], ["Bi", "4e", 0, 0, 0.3758]], "relaxed_in": "r²SCAN+rVV10", "before_relaxation": {"source": "a calculated one from the Alexandria database", "space_group": "I4/mmm", "cell": {"a": 4.727, "c": 17.288}, "sites": [["Sr", "4e", 0, 0, 0.17], ["Sc", "4c", 0, 0.5, 0], ["Bi", "4e", 0, 0, 0.3767]]}}, "notes_on_the_results": {"notes": ["The formation energy is relative to fcc Sr (ferromagnetic in r²SCAN+rVV10, unlike the real metal; the moments lower that metal by about 8 meV per Sr atom), hcp Sc (ferromagnetic in r²SCAN+rVV10, unlike the real metal; the moments lower that metal by about 40 meV per Sc atom) and rhombohedral Bi.", "The magnetic order is undecided, since the lowest states are too close to rank with confidence."], "on_the_method": {"known_error": "On compounds with a large volume per atom in our tests, it missed measured formation enthalpies by 0.06 eV per atom and volumes by 1.7% on average. Its competing phases and elements may have used any of our builds. Put on one zero, their energies agreed within 0.13 meV per atom in nine of ten, but about one magnetic run in fifty ended in another state."}}, "run_times": {"relaxation_and_ground_state": ["The learned potential PET-MAD, first guess at the structure, which DFT may not use (6 atoms): 12 s on 4 vCPUs (AMD EPYC).", "r²SCAN+rVV10 single point, 6 runs (6 atoms): from 7 s (243 k-points, light settings) to 29 s (512 k-points, spin-polarised) on 4 vCPUs (AMD EPYC), summing to 91 s.", "r²SCAN+rVV10 single point, 9 runs (spin-polarised): from 6 s (12 atoms, 144 k-points, light settings) to 41 s (24 atoms, 128 k-points) on 16 vCPUs (AMD EPYC), summing to 2.7 min.", "r²SCAN+rVV10 relaxation, 2 runs (spin-polarised, 4 steps): 10 s (6 atoms, 243 k-points) and 44 s (24 atoms, 72 k-points) on 16 vCPUs (AMD EPYC).", "r²SCAN+rVV10 single point (6 atoms, 243 k-points, spin-polarised, light settings): 57 s on 4 vCPUs (AMD EPYC).", "r²SCAN+rVV10 single point with band energies (6 atoms, 512 k-points, bands at 127 k-points, spin-polarised): 14 s on 16 vCPUs (AMD EPYC).", "r²SCAN+rVV10 single point with density of states (6 atoms, 147 k-points, 1,176-point k-mesh for the density of states, spin-polarised): 11 s on 16 vCPUs (AMD EPYC).", "r²SCAN+rVV10+SOC single point with density of states (6 atoms, 147 k-points, 1,176-point k-mesh for the density of states): 29 s on 16 vCPUs (AMD EPYC).", "Together these used 82 vCPU-minutes."]}}